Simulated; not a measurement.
{"formula": "Mn3Ni4Al", "space_group": "I4/mmm", "property": "plasma frequency and Fermi velocity", "method": {"name": "r²SCAN", "program": "The DFT code and BoltzTraP2 26.3.1", "known_error": "In our tests on 28 metals, its plasma frequencies missed the measured ones by 13% in the median and were mostly too high, most of all in the magnets Fe and FeSn, at 1.7 and 2.6 times the measured."}, "notes": ["BoltzTraP2 interpolated the bands from 1237 irreducible k-points. The sums over the Fermi surface are at 300 K, without spin–orbit coupling. The plasma frequency is Drude's, unscreened. All electrons are taken to have one mean free path λ, which isn't calculated. Correlations that make electrons heavier are left out.", "These are the figures of the magnetic order that is given, and can change much with that order.", "The remaining notes are on the crystal's structure and ground state.", "r²SCAN can give a metal moments that are too large, or that the real one lacks, and can choose the wrong order.", "r²SCAN's large moments on Mn made several metals' volumes over 5% too large in our tests."], "values": {"plasma_frequency_eV": 5.89, "rms_fermi_velocity_1e5_m_per_s": 6.19, "resistivity_times_mean_free_path_1e-16_ohm_m2": 10.2, "lowest_plasma_frequency_eV": 5.57, "highest_plasma_frequency_eV": 6.48, "resistivity_times_mean_free_path_along_best_axis_1e-16_ohm_m2": 7.06, "resistivity_times_mean_free_path_along_worst_axis_1e-16_ohm_m2": 13.1, "spin_polarisation_of_current_percent": 68}, "structure": {"cell": {"a": 4.01, "c": 12.147}, "sites": [["Mn", "2a", 0, 0, 0], ["Mn", "4e", 0, 0, 0.2513], ["Ni", "8g", 0, 0.5, 0.124], ["Al", "2b", 0, 0, 0.5]], "relaxed_in": "r²SCAN", "starting_structure": "a calculated one from the Alexandria database"}, "ground_state": {"method": "r²SCAN", "program": "dft", "energy_above_hull_meV_per_atom": 15, "magnetic_order": "ferromagnetic"}, "notes_on_the_results": {"notes": ["The plasma frequency is 5.57 eV in the ab plane and 6.48 along c, with a root mean square of 5.89.", "The resistivity times λ is 13.1 × 10⁻¹⁶ Ω m² in the ab plane and 7.06 along c, with a harmonic mean of 10.2.", "The mean plasma frequency is 5.40 eV for the majority spin and 2.37 eV for the minority spin, which add in squares. In these sums the two spins have 0.17 and 0.25 states per eV and atom, with root-mean-square velocities of 8.98 and 3.21 × 10⁵ m/s. With one relaxation time, the current's spin polarisation is 68%, in favour of the majority spin."]}, "run_times": {"this_property": ["r²SCAN single point with band energies, 10 runs (8 atoms, 864 k-points, spin-polarised): from 12 s to 22 s (both of those: bands at 320 k-points) on 16 vCPUs (AMD EPYC), summing to 2.8 min.", "BoltzTraP2, band interpolation and Boltzmann transport, 4 runs (8 atoms, 14 bands): from 19 s (525 irreducible k-points) to 31 s (87 irreducible k-points) on 4 vCPUs (AMD EPYC), summing to 1.7 min.", "Together these used 52 vCPU-minutes."]}}